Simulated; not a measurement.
{"formula": "Y2Zr2O7", "space_group": "Fd-3m", "property": "elastic stiffness", "method": {"name": "r²SCAN, from the stresses under strains of about 1% with the atoms relaxed, at 0 K", "program": "dft", "known_error": "In our tests of r²SCAN on semiconductors and insulators without moments, the bulk modulus was typically 6% from the measured one (167 crystals), and the shear modulus 4%, mostly too high (57)."}, "notes": ["The constants are the independent ones, in Voigt's notation.", "The first three moduli are a polycrystal's, as Hill's means of Reuss's and Voigt's bounds, and they give the sound speeds and the Debye temperature. The hydrostatic bulk modulus is a single crystal's, in the limit of zero pressure. The minimum conductivity is Cahill's estimate of what vibrations alone would carry in the same solid fully disordered, at high temperature, and isn't the crystal's.", "An elastically stable crystal can still have unstable vibrations.", "The remaining notes are on the crystal's structure and ground state.", "The gap in r²SCAN is typically 20 to 30% too narrow, by our tests."], "caution": "The crystal's structure or ground state is in some doubt; see the notes after the results.", "values": {"bulk_modulus_GPa": 177, "shear_modulus_GPa": 96.6, "young_modulus_GPa": 245, "poisson_ratio": 0.27, "elastically_stable": true, "elastic_constants_GPa": {"C11": 319, "C12": 106, "C44": 90.4}, "density_g_per_cm3": 5.43, "hydrostatic_bulk_modulus_GPa": 177, "bulk_modulus_bounds_GPa": [177, 177], "shear_modulus_bounds_GPa": [96.3, 96.9], "universal_anisotropy_index": 0.03, "bulk_over_shear_modulus": 1.83, "young_moduli_along_x_y_z_GPa": [266, 266, 266], "linear_compressibilities_along_x_y_z_per_TPa": [1.88, 1.88, 1.88], "longitudinal_sound_speed_km_per_s": 7.5, "transverse_sound_speed_km_per_s": 4.22, "mean_sound_speed_km_per_s": 4.69, "debye_temperature_K": 592, "minimum_lattice_thermal_conductivity_W_per_m_K": 1.6}, "structure": {"origin_choice": 2, "cell": {"a": 10.493}, "sites": [["Y", "16c", 0, 0, 0], ["Zr", "16d", 0.5, 0.5, 0.5], ["O", "8a", 0.125, 0.125, 0.125], ["O", "48f", 0.4099, 0.125, 0.125]], "relaxed_in": "r²SCAN", "starting_structure": "a calculated one from the Materials Project"}, "ground_state": {"method": "r²SCAN", "program": "dft", "energy_above_hull_meV_per_atom": 55, "magnetic_order": "none"}, "notes_on_the_results": {"notes": ["The remaining notes are on the crystal's structure and ground state.", "Learned potentials relaxed some other structures of this formula and put them higher, and DFT didn't calculate them, so one may still be lower."]}, "run_times": {"this_property": ["r²SCAN relaxation in a fixed cell for the elastic constants, 2 runs (22 atoms, 4×4×4 k-mesh, 3 steps): 7 to 10 s each on 16 vCPUs (AMD EPYC)."]}}